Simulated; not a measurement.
{"formula": "W2Mn2Fe2GaAl", "space_group": "P-4m2", "property": "magnetic ordering temperature, exchange couplings and magnons", "method": {"name": "r²SCAN linear response, with a classical Monte Carlo", "program": "The DFT code and UppASD 6.0.2"}, "notes": ["The spins are turned slightly, with all the electrons free to relax, and the energy is mapped on E = −Σ J e·e over pairs of unit vectors, so a positive J favours parallel spins.", "The Curie–Weiss temperature is much rougher than an ordering temperature, and can have the wrong sign where couplings compete.", "A coupling's neighbours are the number of such pairs that an atom of its first site has, on average.", "The values leave out spin–orbit coupling.", "The remaining notes are on the crystal's structure and ground state.", "r²SCAN puts the magnetic metals Cr, Fe and Co too low in energy beside many of their compounds, so one that has been made can seem unstable, most of all where that element is among its competing phases.", "r²SCAN can give a metal moments that are too large, or that the real one lacks, and can choose the wrong order."], "caution": "Some of these results are doubtful; see the notes after them.", "values": {"neel_temperature_K": 1200, "mean_field_temperature_K": 1520, "curie_weiss_temperature_K": -792, "model_keeps_the_order": true, "magnon_bandwidth_meV": 735, "fastest_magnon_speed_km_per_s": 130, "slowest_magnon_speed_km_per_s": 110, "mean_spins_with_what_they_induce_μB": {"Mn": 1.8, "Fe": 1.95}, "chief_couplings": [{"pair": "Mn–Fe", "distance_Å": 2.98, "neighbours": 4, "spins": "parallel", "J_meV": 51.7}, {"pair": "Mn–Fe", "distance_Å": 2.98, "neighbours": 2, "spins": "opposed", "J_meV": 18.6}, {"pair": "Mn–Fe", "distance_Å": 5.16, "neighbours": 4, "spins": "opposed", "J_meV": -34.4}, {"pair": "Mn–Fe", "distance_Å": 5.16, "neighbours": 4, "spins": "opposed", "J_meV": 2.4}, {"pair": "Mn–Fe", "distance_Å": 6.67, "neighbours": 8, "spins": "parallel", "J_meV": -1.9}, {"pair": "Mn–Fe", "distance_Å": 6.67, "neighbours": 8, "spins": "opposed", "J_meV": 1.5}, {"pair": "Mn–Fe", "distance_Å": 8.94, "neighbours": 28, "spins": "29% opposed", "J_meV": {"from": -5.1, "to": 1.6}}, {"pair": "Mn–Mn", "distance_Å": 4.21, "neighbours": 8, "spins": "opposed", "J_meV": -21.2}, {"pair": "Mn–Mn", "distance_Å": 4.21, "neighbours": 4, "spins": "parallel", "J_meV": -12.2}, {"pair": "Mn–Mn", "distance_Å": 8.44, "neighbours": 4, "spins": "parallel", "J_meV": -4.2}, {"pair": "Fe–Fe", "distance_Å": 4.21, "neighbours": 12, "spins": "67% opposed", "J_meV": -24.3}]}, "structure": {"cell": {"a": 4.222, "c": 5.941}, "sites": [["W", "1a", 0, 0, 0], ["W", "1c", 0.5, 0.5, 0.5], ["Mn", "2g", 0, 0.5, 0.25], ["Fe", "2g", 0, 0.5, 0.7495], ["Ga", "1b", 0.5, 0.5, 0], ["Al", "1d", 0, 0, 0.5]], "relaxed_in": "r²SCAN", "starting_structure": "a calculated one from the Open Quantum Materials Database"}, "ground_state": {"method": "r²SCAN", "program": "dft", "energy_above_hull_meV_per_atom": 129, "magnetic_order": "antiferromagnetic"}, "notes_on_the_results": {"notes": ["In this calculation it is a metal.", "All of one atom's couplings add up to: Mn +400, Fe +383 meV. In such a sum each counts as positive where it favours this order. The model fades them out between 12 and 24 Å, and each sum is of the faded ones, though the chief couplings are given whole. In the model, parallel spins lie 296 meV per spin above this order, with the structure held.", "In the model this order is stable against every small turn, so no spiral, canting or other order lies lower.", "Couplings that oppose this order cancel 37% of those that favour it. The Monte Carlo's figure is sensitive to errors in that share.", "The magnons are from linear spin-wave theory without anisotropy. The higher magnons would be broadened by the electrons' spin flips.", "The response is on a k-mesh of 864 points, with a smearing of 0.1 eV.", "A metal's distant couplings converge slowly. In our test on 142 metals of up to 16 atoms, by the force theorem, a k-mesh 1.5 times as fine, with the couplings faded out by 36 Å, changed the mean-field temperature by a median 1%. It changed those stiffnesses and magnon speeds that we would give as values by a median 3%, and one in ten by over 14%, and it reversed the order's stability against small turns in 9 of the metals."]}, "run_times": {"this_property": ["r²SCAN single point (8 atoms, 150 k-points, spin-polarised, light settings): 19 s on 4 vCPUs (AMD EPYC).", "r²SCAN single point with exchange couplings (8 atoms, 864 k-points, spin-polarised): 6.8 min on 16 vCPUs (Intel Xeon).", "UppASD, classical Heisenberg Monte Carlo temperature scan with the model's ground state and spin waves (4 spins and 4,264 couplings per cell, supercells of some thousands of spins): 6.5 min on 4 vCPUs (AMD EPYC).", "Together these used 2.3 vCPU-hours."]}}